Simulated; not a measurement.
{"step": "CH3OH* → CH3O* + H*", "face": "Ru(0001)", "about": "Part of a network of reactions for the thermal atomic layer deposition of Ru on itself. The slab was cut from the crystal at rev-vdW-DF2's lattice (a = 2.711, c = 4.276 Å), and is 6.4 Å thick, with its lowest 50% of atoms held. In rev-vdW-DF2's tests of this slab with Cl, CO and an adatom, a finer k-mesh than the energies' moved an energy of adsorption by up to 0.01 eV (0.5%), a wider cell (where the site was the same) by 0.01 eV (0.6%), and more held layers by 0.07 eV (3.3%), where the percentages are of those energies' mean size.", "method": "Plane-wave PAW DFT in our DFT code. rev-vdW-DF2 made the structures and vibrations, from starts that learned potentials proposed, and r²SCAN+rVV10, optB88-vdW and RPBE are single points on those structures. optB88-vdW is close kin to rev-vdW-DF2, so their agreement shows little, and RPBE has no dispersion, so it binds large fragments too weakly. A star marks what is adsorbed. Each fragment is alone in its cell on a clean face, where a film that grows is crowded and rough. Energies are electronic, with no zero-point energy unless they say so. The slab is Ru64, with its lowest 32 atoms held, in a cell of 1.02 nm² by 22.5 Å, with a dipole correction. Its k-mesh is 2×2 shifted for structures and 3×3 shifted for energies, which are extrapolated from a Gaussian smearing of 0.2 eV. Each energy had a search for lower electronic states. rev-vdW-DF2's also tested for a magnet, and the other methods have spin only where it found one. Wavenumbers are with the slab held still, so by the reduced mass the stretch of a bond to one of its atoms is too low, by up to about half where that atom is much the lighter. Reactants and products are each at their lowest found, and apart, from runs that aren't among those timed here. Free molecules and solids were relaxed in rev-vdW-DF2 too, in cells and meshes of their own, and each method has one cutoff for them and the slab. Atoms count as bonded within 1.22 times the sum of their covalent radii plus 0.1 Å, and hollows of different stacking aren't told apart.", "search": "The learned potential PET-MAD began 18 scans and 40 guesses with the bonds half made, and refined the lowest, which it also tried at 24 other places. Another learned potential climbed from 32 copies of the lowest tops. DFT tried 3 of the lowest paths, and a lower one may exist. Moves between sites and conformers are taken to be faster than the step. One calculator jumped between all these structures, which is the likely cause of any warning on its trajectory's energy.", "known_errors": ["Against 15 barriers of small molecules on Ru, Rh, Ir and NiAl, derived from measurements (three are those of functionals that match molecular beams, one of them RPBE), the mean absolute error was 0.41 eV (46% of the mean size) in rev-vdW-DF2, 0.50 (55%) in r²SCAN+rVV10, 0.35 (39%) in optB88-vdW and 0.16 (18%) in RPBE. On average rev-vdW-DF2 put the 7 from the gas 0.56 eV (77%) too low, the 5 splittings on the surface 0.29 eV (31%) too low and the 3 recombinations 0.28 eV (22%) too high. In rev-vdW-DF2, 29 differences between them of over 0.2 eV (0.87 on average) were 58% off, and 86% had the right sign. So rev-vdW-DF2 missed our pass mark (0.2 eV and 25%, with differences under 50% off and 85% right in sign). RPBE met it. Trends between faces are barely tested. No measured case had a halogen, a precursor or a large ligand, or was on Mo or a silicide.", "A random 162 steps were searched again on PET-MAD alone, about three times as hard and from another seed. In rev-vdW-DF2 its top was over 0.1 eV lower (about 14% of a typical barrier) in 24, and that much higher in 11. Only 10 of the lower ones were converged saddles that lead to the products, and those were at most 0.5 eV lower.", "As a test of the program alone, VASP made r²SCAN+rVV10 single points on the same structures for 1099 steps of smaller fragments without spin. Its barriers differed from our DFT code's by a mean 0.004 eV (0.6% of their mean size), and by at most 0.03."], "outcome": "The top is a saddle that was converged on DFT's forces, with a negative curvature along its mode. DFT relaxations from its two sides gave the structures before and after it. Those could stop at 0.05 eV/Å, so either may be a shelf and no true minimum.", "top_above_the_reactants_eV": {"rev-vdW-DF2": 0.74, "r²SCAN+rVV10": 0.8, "optB88-vdW": 0.78, "RPBE": 0.84, "range": "0.10 eV, 13% of their mean size (0.06 eV without RPBE)"}, "top_above_the_free_molecule_eV": {"rev-vdW-DF2": -0.02, "r²SCAN+rVV10": -0.11, "optB88-vdW": 0.0, "RPBE": 0.72, "range": "0.83 eV, 391% of their mean size (0.11 eV without RPBE)", "signs": "differ, but only by RPBE's"}, "reaction_energy_eV": {"rev-vdW-DF2": -0.69, "r²SCAN+rVV10": -0.77, "optB88-vdW": -0.65, "RPBE": -0.46, "range": "0.31 eV, 48% of their mean size (0.12 eV without RPBE)", "signs": "agree"}, "rates": {"about": "By transition-state theory, at kT/h over the highest in free energy of the top and the two sides, with no tunnelling, diffusion or count of equivalent paths. Where two fragments meet, a constant is per site, and is to be multiplied by both coverages. The adsorbate's atoms vibrate harmonically on a rigid slab, with imaginary modes and those under 50 cm⁻¹ raised to that, which understates the entropy of what is loosely bound.", "°C": [200, 300, 400], "forward": {"rev-vdW-DF2_zero_point_change_to_the_top_eV": -0.24, "rev-vdW-DF2_prefactor_over_the_top_at_300_°C_per_s": "3.0e+12", "log10_rate_constant_per_s": {"rev-vdW-DF2": [7.1, 8.1, 8.8], "r²SCAN+rVV10": [6.4, 7.5, 8.3], "optB88-vdW": [6.6, 7.7, 8.5], "RPBE": [6.0, 7.2, 8.0], "range": [1.1, 0.9, 0.8], "range_without_RPBE": [0.7, 0.6, 0.5]}}, "backward": {"rev-vdW-DF2_zero_point_change_to_the_top_eV": -0.11, "rev-vdW-DF2_prefactor_over_the_top_at_300_°C_per_s": "2.6e+13", "log10_rate_constant_per_s": {"rev-vdW-DF2": [-0.8, 1.8, 3.6], "r²SCAN+rVV10": [-2.3, 0.5, 2.5], "optB88-vdW": [-0.7, 1.8, 3.6], "RPBE": [0.6, 2.9, 4.6], "range": [2.9, 2.4, 2.1], "range_without_RPBE": [1.6, 1.3, 1.1]}}, "from_the_gas": {"about": "Of an ideal gas that is trapped at every collision, and then either leaves or takes this step, on 15 sites a nm².", "collisions_per_site_and_s_at_10_Pa": [14000.0, 13000.0, 12000.0], "log10_chance_per_collision": {"rev-vdW-DF2": [-1.6, -1.8, -1.9], "r²SCAN+rVV10": [-0.7, -1.0, -1.2], "optB88-vdW": [-1.8, -1.9, -2.0], "RPBE": [-9.4, -8.3, -7.4], "range": [8.7, 7.3, 6.2], "range_without_RPBE": [1.1, 0.9, 0.8]}}}, "in_rev-vdW-DF2": {"apart": {"CH3OH*": "O to 1 Ru", "CH3O*": "O to 3 Ru", "H*": "H to 3 Ru"}, "along_the_path": {"before": {"eV_against_the_top_on_the_structures_mesh": -0.74, "parting_O5–H6_Å": 0.98, "bonded": "O to 1 Ru"}, "top": {"eV_against_the_top_on_the_structures_mesh": 0.0, "parting_O5–H6_Å": 1.43, "bonded": "O to 1 Ru; H to 1 Ru"}, "after": {"eV_against_the_top_on_the_structures_mesh": -1.4, "parting_O5–H6_Å": 4.18, "bonded": "O to 3 Ru; H to 3 Ru"}}, "at_the_top": {"bonds_to_the_slab_Å": {"O5–Ru(s)": [2.09], "H6–Ru(s)": [1.95]}, "own_bonds_Å": {"C1–H2": 1.1, "C1–H3": 1.11, "C1–H4": 1.1, "C1–O5": 1.42}, "bader_charge_e": -0.35, "bader_charges_e": {"C1": 0.48, "H2": 0.03, "H3": -0.01, "H4": 0.02, "O5": -0.96, "H6": 0.09}, "work_function_eV": {"clean": 5.3, "with_it": 5.01}, "d_band_centre_of_the_bonded_atoms_when_clean_eV": -1.46, "largest_move_of_a_slab_atom_Å": 0.05, "wavenumbers_cm-1": "1166i 65 86 161 188 225 374 596 828 973 1104 1115 1389 1401 1417 2777 2932 2980", "structure_Å": "C1 0.00 0.00 2.94; H2 -0.54 0.18 3.88; H3 0.29 0.98 2.50; H4 0.92 -0.57 3.14; O5 -0.84 -0.74 2.06; H6 -1.78 0.05 1.32; Ru(s) -0.38 -0.88 0.03; Ru(s) -1.78 1.50 0.02"}}, "notes": ["No barrier was sought between the gas and its adsorbed state."], "run_times": ["a search for a fragment's poses with the learned potential PET-MAD (70 atoms): 134 s on 16 vCPUs (AMD EPYC).", "a search for a step's saddles with the learned potential PET-MAD (70 atoms): 313 s on 16 vCPUs (AMD EPYC).", "rev-vdW-DF2 search for a saddle and its ends in our DFT code, with the learned potential PET-MAD choosing the steps, 2 runs (70 atoms): 394 to 731 s each on 16 vCPUs (AMD EPYC).", "rev-vdW-DF2 relaxation of a slab in our DFT code (64 atoms): 29 s on 16 vCPUs (AMD EPYC).", "rev-vdW-DF2 single point on a slab in our DFT code, with a search for lower electronic states, 3 runs (64 to 70 atoms): 16 to 310 s each on 16 vCPUs (AMD EPYC).", "r²SCAN+rVV10 single point on a slab in our DFT code, with a search for lower electronic states, 2 runs (64 to 70 atoms): 124 to 130 s each on 16 vCPUs (AMD EPYC).", "optB88-vdW single point on a slab in our DFT code, with a search for lower electronic states, 2 runs (64 to 70 atoms): 32 to 41 s each on 16 vCPUs (AMD EPYC).", "RPBE single point on a slab in our DFT code, with a search for lower electronic states, 2 runs (64 to 70 atoms): 24 to 32 s each on 16 vCPUs (AMD EPYC).", "searches for saddles and their ends with a learned potential, and not DFT (70 atoms): 22 s on one shared H100.", "rev-vdW-DF2 force constants of an adsorbate by finite differences in our DFT code (70 atoms): 503 s on 16 vCPUs (AMD EPYC)."]}